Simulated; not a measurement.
{"material": "Pbcn W₂C(010) on P6/mmm TaB₂(0001)", "family": "joints between two conductors", "design": {"substrate": "TaB2", "film": "W2C", "fit": 1}, "method": "One abrupt interface between two stoichiometric slabs in vacuum, at 0 K, with the film strained to the substrate. Indices are on the axes of each space group's standard setting. Each crystal was relaxed beforehand in r²SCAN+rVV10 in VASP. The learned potential PET-MAD ranked its faces and endings, and with D3 chose the arrangement, and but for magnetic metals and some other magnets set the film's thinning and inner displacements and each slab's far face, which DFT holds as they are. r²SCAN+rVV10 in our DFT code (PAW, 480 eV, dipole correction) relaxed up to 6 Å on each side of the interface, and the same atoms of each slab alone, for up to three pairs of endings. The values are those of the pair with the highest work of separation less the cost of its two cuts, which is the potential's less what the bare slabs gain in DFT.", "check_against_measurements": {"summary": "The works were compared with published values for 30 pairs. The 6 pairs of solid elements, whose values rest on estimated surface energies, were 0.27 J/m² off (root mean square), but the 24 of a metal on a carbide, nitride or boride, mostly measured as liquid drops and then raised by 28% (the median by which the solid metals' calculated surface energies exceed their liquids' measured surface tensions), were 1.3 J/m² too high on average, and their differences hardly beat predicting none (1.15 against 1.26 J/m²). The work functions of 41 faces, nearly all of elements, were 0.31 eV off, and 0.11 eV too low on average. Works between other compounds, and the distance, are unchecked. About a fifth of the library was added after this comparison: most of its magnets, ordered alloys and semimetals, every crystal of over 24 atoms, and those with Pr, Nd or a noble gas.", "properties": {"work of separation": {"bar": "missed, with an error in a change of 1.18 J/m², against a bar of 0.45 and 1.44 for predicting no change", "least_change_taken_as_resolved": "1.45 J/m²"}, "contact potential": {"bar": "missed, with an error in a change of 0.41 eV, against a bar of 0.30 and 0.82 for predicting no change", "least_change_taken_as_resolved": "0.45 eV"}}}, "warnings": ["Nothing tests how far the two crystals would react in time, or whether this interface could be grown. Other faces, endings or oxygen contents can give very different values."], "substrate": {"formula": "TaB2", "space_group": "P6/mmm", "lattice_lengths_A": [3.082, 3.082, 3.31], "face": "(0001)", "cells_in_the_ending": 1, "outer_planes_before_relaxing": "Ta, B₂ at 1.7 Å", "on_the_relaxed_bare_face": "each element's outermost atom lies at a depth of 0.0 Å for Ta and 1.5 Å for B", "bare_work_function_eV": 4.91}, "film": {"formula": "W2C", "space_group": "Pbcn", "lattice_lengths_A": [4.705, 6.063, 5.194], "face": "(010)", "cells_in_the_ending": 1, "outer_planes_before_relaxing": "W₂C, W₂C at 1.6 Å", "on_the_relaxed_bare_face": "each element's outermost atom lies at a depth of 0.0 Å for C and 0.2 Å for W", "note": "The lattice lengths are the unstrained crystal's, and the bare levels the strained film's.", "bare_work_function_eV": 4.77}, "fit": "2 cells of W₂C(010) on 6 of TaB₂(0001), with [001] along [1-100], in 49.4 Å² and 120 atoms; the film is strained by +2.8% and −1.7% in the plane and −0.3% along its normal", "values": {"work_of_separation_J_per_m2": 5.65, "shortest_distance_across_A": 2.14, "contact_potential_eV": -0.14}, "standard_errors": {"work_of_separation_J_per_m2": 0.08, "contact_potential_eV": 0.16, "shortest_distance_across_A": 0.01}, "definitions": {"work_of_separation_J_per_m2": "The energy to part the interface into two relaxed slabs, with the film still strained.", "shortest_distance_across_A": "The shortest distance between an atom of the substrate and one of the film.", "contact_potential_eV": "The film's work function less the substrate's, on the bare faces that join.", "standard_errors": "Rough allowances for tied endings, a field in a slab, charge in r²SCAN's bands or a semimetal's gap on the k-mesh. They aren't statistical, and leave out the method's own error."}, "search": ["the learned potential PET-MAD, with D3's dispersion, relaxed 32 placings of 4 pairs of endings, and has a work of separation of 5.67 J/m² for this one", "TaB₂ ends, before relaxing and in one cell of its face, in Ta, B₂ at 1.7 Å", "W₂C ends, before relaxing and in one cell of its face, in W₂C, W₂C at 1.6 Å"], "other_endings": ["in the same DFT with W₂C ending in W₂C, W₂C at 1.5 Å, which ranks 0.14 J/m² behind: contact potential −0.46 eV and work of separation 5.48 J/m², with a bare work function of 4.45 eV for W₂C and C–Ta nearest across (its joined cell's furthest atom, of C, moved 0.28 Å)", "in the same DFT with TaB₂ ending in B₂, Ta at 1.7 Å, which ranks 1.49 J/m² behind: contact potential −1.55 eV and work of separation 4.25 J/m², with a bare work function of 6.32 eV for TaB₂ and C–B nearest across (its joined cell's furthest atom, of B, moved 0.25 Å)", "another pair of endings ties with the first, in this ranking or in the potential's alone, so its values could have come first"], "bonding": "shortest distance across 2.14 Å (C–Ta, the film's atom first); contacts within 1.17 times their covalent radii and 0.7 Å of both atoms' shortest: C–Ta 6.1 per nm² at 2.14–2.51 Å, W–Ta 16.2 per nm² at 2.59–3.24 Å", "structure": {"cell_A": [[0.0, 5.338, 0.0], [-9.246, 0.0, 0.0], [0.0, 0.0, 38.4]], "symbols": "B B Ta B B Ta B B Ta B B Ta B B Ta B B Ta B B Ta B B Ta B B Ta B B Ta B B Ta B B Ta B B Ta B B Ta B B Ta B B Ta B B Ta B B Ta B B Ta B B Ta B B Ta B B Ta B B Ta B B Ta C W W W W C C W W W W C C W W W W C C W W W W C C W W W W C C W W W W C C W W W W C C W W W W C", "substrate_atoms": 72, "positions_from_the_learned_potential_A": [[-6.16, 1.78, 7.05], [-4.62, 0.89, 7.05], [-6.16, 5.34, 8.68], [-6.16, 1.78, 10.31], [-4.62, 0.89, 10.31], [-6.16, 0.0, 11.95], [-6.16, 1.78, 13.61], [-4.62, 0.89, 13.61], [-6.16, 0.01, 15.26], [-6.16, 1.78, 16.91], [-4.63, 0.9, 16.92], [-6.2, 0.03, 18.61], [-7.7, 4.45, 7.05], [-6.16, 3.56, 7.05], [-7.7, 2.67, 8.68], [-7.71, 4.45, 10.31], [-6.16, 3.56, 10.31], [-7.7, 2.67, 11.95], [-7.7, 4.45, 13.61], [-6.16, 3.56, 13.61], [-7.7, 2.67, 15.26], [-7.69, 4.47, 16.9], [-6.16, 3.59, 16.9], [-7.72, 2.69, 18.36], [-3.08, 1.78, 7.05], [-1.54, 0.89, 7.05], [-3.08, 5.34, 8.68], [-3.08, 1.78, 10.31], [-1.54, 0.89, 10.31], [-3.08, 0.0, 11.95], [-3.08, 1.78, 13.61], [-1.54, 0.89, 13.61], [-3.09, 5.34, 15.25], [-3.09, 1.77, 16.91], [-1.54, 0.86, 16.9], [-3.07, 5.32, 18.54], [-4.62, 4.45, 7.05], [-3.08, 3.56, 7.05], [-4.62, 2.67, 8.68], [-4.62, 4.45, 10.31], [-3.08, 3.56, 10.31], [-4.62, 2.67, 11.95], [-4.62, 4.45, 13.61], [-3.08, 3.56, 13.61], [-4.62, 2.67, 15.27], [-4.63, 4.48, 16.93], [-3.08, 3.56, 16.91], [-4.65, 2.72, 18.47], [-9.24, 1.78, 7.05], [-7.7, 0.89, 7.05], [-9.25, 5.34, 8.68], [-0.0, 1.78, 10.31], [-7.71, 0.89, 10.31], [0.0, 0.0, 11.95], [0.0, 1.78, 13.61], [-7.7, 0.89, 13.61], [-9.24, 5.33, 15.25], [-9.25, 1.75, 16.87], [-7.7, 0.88, 16.9], [-9.22, 5.32, 18.52], [-1.54, 4.45, 7.05], [-9.24, 3.56, 7.05], [-1.54, 2.67, 8.68], [-1.54, 4.45, 10.31], [-0.0, 3.56, 10.31], [-1.54, 2.67, 11.95], [-1.54, 4.45, 13.61], [0.0, 3.56, 13.61], [-1.55, 2.66, 15.26], [-1.54, 4.44, 16.9], [-0.0, 3.57, 16.87], [-1.5, 2.62, 18.43], [-7.59, 2.56, 31.35], [-6.63, 0.82, 31.08], [-8.55, 4.3, 31.08], [-6.44, 3.48, 29.73], [-8.73, 1.64, 29.73], [-5.27, 5.23, 29.74], [-5.27, 2.57, 28.22], [-8.71, 4.33, 28.22], [-6.46, 0.8, 28.22], [-8.77, 1.66, 26.7], [-6.4, 3.47, 26.7], [-7.58, 5.23, 26.68], [-7.58, 2.56, 25.22], [-6.41, 0.8, 25.19], [-8.76, 4.32, 25.19], [-6.47, 3.47, 23.68], [-8.7, 1.66, 23.67], [-5.32, 5.25, 23.67], [-5.28, 2.56, 22.2], [-8.71, 4.34, 22.09], [-6.43, 0.76, 22.07], [-8.66, 1.62, 20.7], [-6.48, 3.41, 20.72], [-7.63, 5.14, 20.39], [-2.96, 2.56, 31.35], [-2.01, 0.82, 31.08], [-3.92, 4.3, 31.08], [-1.81, 3.48, 29.73], [-4.11, 1.64, 29.73], [-0.65, 5.23, 29.74], [-0.65, 2.57, 28.22], [-4.09, 4.33, 28.22], [-1.84, 0.8, 28.22], [-4.15, 1.66, 26.7], [-1.77, 3.47, 26.7], [-2.96, 5.23, 26.68], [-2.96, 2.57, 25.22], [-1.77, 0.8, 25.2], [-4.15, 4.33, 25.19], [-1.81, 3.47, 23.71], [-4.1, 1.66, 23.71], [-0.6, 5.22, 23.67], [-0.63, 2.56, 22.16], [-4.12, 4.34, 22.25], [-1.82, 0.81, 22.28], [-3.98, 1.67, 20.81], [-1.95, 3.53, 20.82], [-2.96, 5.26, 20.68]], "relaxed_positions_A": [[-6.16, 1.78, 7.05], [-4.62, 0.89, 7.05], [-6.16, 5.34, 8.68], [-6.16, 1.78, 10.31], [-4.62, 0.89, 10.31], [-6.16, 0.0, 11.95], [-6.16, 1.78, 13.61], [-4.62, 0.89, 13.61], [-6.16, 0.01, 15.26], [-6.16, 1.78, 16.93], [-4.62, 0.9, 16.94], [-6.22, 0.03, 18.67], [-7.7, 4.45, 7.05], [-6.16, 3.56, 7.05], [-7.7, 2.67, 8.68], [-7.71, 4.45, 10.31], [-6.16, 3.56, 10.31], [-7.7, 2.67, 11.95], [-7.7, 4.45, 13.61], [-6.16, 3.56, 13.61], [-7.7, 2.67, 15.25], [-7.7, 4.47, 16.92], [-6.16, 3.6, 16.92], [-7.73, 2.68, 18.37], [-3.08, 1.78, 7.05], [-1.54, 0.89, 7.05], [-3.08, 5.34, 8.68], [-3.08, 1.78, 10.31], [-1.54, 0.89, 10.31], [-3.08, 0.0, 11.95], [-3.08, 1.78, 13.61], [-1.54, 0.89, 13.61], [-3.09, 5.34, 15.24], [-3.1, 1.77, 16.94], [-1.55, 0.85, 16.93], [-3.07, 5.32, 18.57], [-4.62, 4.45, 7.05], [-3.08, 3.56, 7.05], [-4.62, 2.67, 8.68], [-4.62, 4.45, 10.31], [-3.08, 3.56, 10.31], [-4.62, 2.67, 11.95], [-4.62, 4.45, 13.61], [-3.08, 3.56, 13.61], [-4.63, 2.68, 15.26], [-4.63, 4.49, 16.96], [-3.09, 3.56, 16.93], [-4.67, 2.7, 18.5], [-9.24, 1.78, 7.05], [-7.7, 0.89, 7.05], [-9.25, 5.34, 8.68], [-0.0, 1.78, 10.31], [-7.71, 0.89, 10.31], [0.0, 0.0, 11.95], [0.0, 1.78, 13.61], [-7.7, 0.89, 13.61], [-9.26, 5.33, 15.26], [-9.25, 1.74, 16.89], [-7.7, 0.89, 16.92], [-9.21, 5.33, 18.53], [-1.54, 4.45, 7.05], [-9.24, 3.56, 7.05], [-1.54, 2.67, 8.68], [-1.54, 4.45, 10.31], [-0.0, 3.56, 10.31], [-1.54, 2.67, 11.95], [-1.54, 4.45, 13.61], [0.0, 3.56, 13.61], [-1.55, 2.66, 15.25], [-1.55, 4.42, 16.92], [-0.01, 3.56, 16.9], [-1.51, 2.63, 18.45], [-7.57, 2.56, 31.41], [-6.61, 0.82, 31.14], [-8.53, 4.29, 31.14], [-6.42, 3.47, 29.8], [-8.72, 1.64, 29.79], [-5.26, 5.23, 29.81], [-5.26, 2.56, 28.28], [-8.69, 4.32, 28.28], [-6.44, 0.79, 28.28], [-8.76, 1.65, 26.76], [-6.38, 3.47, 26.76], [-7.57, 5.23, 26.74], [-7.57, 2.56, 25.28], [-6.4, 0.8, 25.26], [-8.74, 4.31, 25.25], [-6.46, 3.47, 23.72], [-8.69, 1.65, 23.72], [-5.3, 5.23, 23.73], [-5.26, 2.56, 22.24], [-8.67, 4.31, 22.21], [-6.4, 0.75, 22.15], [-8.65, 1.61, 20.71], [-6.48, 3.37, 20.74], [-7.62, 5.14, 20.47], [-2.94, 2.56, 31.41], [-1.99, 0.82, 31.14], [-3.9, 4.29, 31.14], [-1.8, 3.47, 29.8], [-4.09, 1.64, 29.79], [-0.63, 5.23, 29.81], [-0.63, 2.56, 28.28], [-4.07, 4.32, 28.28], [-1.82, 0.79, 28.28], [-4.13, 1.65, 26.76], [-1.76, 3.47, 26.76], [-2.94, 5.23, 26.74], [-2.94, 2.56, 25.28], [-1.76, 0.8, 25.25], [-4.12, 4.32, 25.25], [-1.79, 3.47, 23.75], [-4.09, 1.64, 23.76], [-0.6, 5.22, 23.72], [-0.62, 2.56, 22.19], [-4.1, 4.33, 22.28], [-1.81, 0.82, 22.3], [-3.97, 1.68, 20.84], [-1.93, 3.52, 20.85], [-2.95, 5.27, 20.71]], "largest_force_eV_per_A": 0.045}, "run_times": ["structure search with the learned potential PET-MAD and D3 (120 atoms): 269 s on 16 vCPUs (AMD EPYC).", "r²SCAN+rVV10 relaxation of a slab in our DFT code, 7 runs (48 to 120 atoms): 57 to 248 s each on 16 vCPUs (AMD EPYC, Intel Xeon).", "r²SCAN+rVV10 single point of a slab in our DFT code, 7 runs (48 to 120 atoms): 33 to 215 s each on 16 vCPUs (AMD EPYC)."]}